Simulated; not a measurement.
{"formula": "Na5Cr3F14", "space_group": "P2_1/c", "property": "magnetic ordering temperature, exchange couplings and magnons", "method": {"name": "r²SCAN+U (U = 1 eV on Cr) fit to collinear orders' energies, with a classical Monte Carlo", "program": "The DFT code and UppASD 6.0.2", "known_error": "On oxides and fluorides with a U it was mostly too low, and came within a quarter of the measured ordering temperature for 7 of 9 in our first test but only 1 of 11 in a second, where it gave 0.1 to 2 times the measured one, and it was far too high for a ferromagnetic iodide."}, "notes": ["These values belong to the calculated collinear order, which may well not be the real one, and another order would have others.", "The couplings are from the energies of collinear orders, with the relaxed crystal held. 22 runs were made, in cells of up to 88 atoms. The k-meshes have 12 to 24 points.", "The Curie–Weiss temperature is much rougher than an ordering temperature, and can have the wrong sign where couplings compete.", "A coupling's neighbours are the number of such pairs that an atom of its first site has, on average.", "With the same couplings, quantum spins S would have mean-field and Curie–Weiss temperatures (S + 1)/S times as large as these classical ones.", "With a U the couplings and magnons may still be too strong. Classical spins order too low, which can hide that in the temperature.", "An element's sites are numbered as they come in the structure.", "The remaining notes are on the crystal's structure and ground state.", "In our tests on five chlorides and bromides, the gap in r²SCAN with a U was up to 1.5 eV too narrow. We have tested no fluoride, whose gap may be several eV too narrow.", "r²SCAN+U can choose the wrong magnetic order, or give one to a crystal that really has none."], "caution": "Some of these results are doubtful; see the notes after them.", "structure": {"cell": {"a": 7.242, "b": 7.169, "c": 12.626, "beta": 124.38}, "sites": [["Na", "2a", 0, 0, 0], ["Na", "4e", 0.0101, 0.2314, 0.7361], ["Na", "4e", 0.4903, 0.6907, 0.2498], ["Cr", "2b", 0.5, 0, 0], ["Cr", "2c", 0, 0, 0.5], ["Cr", "2d", 0.5, 0, 0.5], ["F", "4e", 0.1052, 0.6601, 0.1431], ["F", "4e", 0.1491, 0.2097, 0.6086], ["F", "4e", 0.1819, 0.5038, 0.3842], ["F", "4e", 0.255, 0.5847, 0.0035], ["F", "4e", 0.3028, 0.0522, 0.3234], ["F", "4e", 0.4554, 0.5674, 0.63], ["F", "4e", 0.4811, 0.2478, 0.5495]], "relaxed_in": "r²SCAN+U (U = 1 eV on Cr)", "starting_structure": "a measured one from the Crystallography Open Database"}, "values": {"neel_temperature_K": 1.7, "mean_field_temperature_K": 5.4, "curie_weiss_temperature_K": -2.7, "model_keeps_the_order": true, "magnon_bandwidth_meV": 1.2, "mean_spins_with_what_they_induce_μB": {"Cr1": 3.0, "Cr2": 3.0, "Cr3": 3.0}, "chief_couplings": [{"pair": "Cr1–Cr3", "distance_Å": 3.58, "neighbours": 2, "spins": "opposed", "J_meV": -0.07}, {"pair": "Cr1–Cr3", "distance_Å": 6.31, "neighbours": 2, "spins": "parallel", "J_meV": 0.01}, {"pair": "Cr1–Cr3", "distance_Å": 6.38, "neighbours": 2, "spins": "parallel", "J_meV": 0.01}, {"pair": "Cr2–Cr3", "distance_Å": 3.62, "neighbours": 2, "spins": "opposed", "J_meV": -0.61}, {"pair": "Cr2–Cr3", "distance_Å": 6.32, "neighbours": 2, "spins": "parallel", "J_meV": 0.02}, {"pair": "Cr2–Cr3", "distance_Å": 6.32, "neighbours": 2, "spins": "parallel", "J_meV": -0.01}, {"pair": "Cr1–Cr2", "distance_Å": 5.1, "neighbours": 4, "spins": "parallel", "J_meV": 0.02}, {"pair": "Cr1–Cr2", "distance_Å": 5.21, "neighbours": 2, "spins": "opposed", "J_meV": 0.01}, {"pair": "Cr1–Cr1", "distance_Å": 7.17, "neighbours": 2, "spins": "parallel", "J_meV": 0.03}, {"pair": "Cr1–Cr1", "distance_Å": 7.26, "neighbours": 4, "spins": "opposed", "J_meV": 0.0}, {"pair": "Cr3–Cr3", "distance_Å": 7.17, "neighbours": 2, "spins": "parallel", "J_meV": 0.03}, {"pair": "Cr3–Cr3", "distance_Å": 7.24, "neighbours": 2, "spins": "parallel", "J_meV": 0.06}, {"pair": "Cr2–Cr2", "distance_Å": 7.24, "neighbours": 2, "spins": "parallel", "J_meV": 0.05}]}, "measured": ["Measured on Na5Cr3F14 (chiolite type): Curie-Weiss temperature -32 K."], "ground_state": {"method": "r²SCAN+U", "program": "dft", "energy_above_hull_meV_per_atom": 6, "magnetic_order": "antiferromagnetic", "kind_of_order_is_decided_in_this_method": false}, "notes_on_the_results": {"notes": ["They are fitted to E = −Σ J e·e over pairs of unit vectors, so a positive J favours parallel spins. There are 16 couplings, out to 7.3 Å, which take in those of longer bonds. Of the couplings, 2 are too small to tell from none, and taken as none. The fit has no separate term for 2 bonds within that reach, the shortest at 7.26 Å, so their couplings are either missing or taken in by others. The fit misses the energies by 0.00 meV per spin, where those energies span 0.94 meV per spin.", "All of one atom's couplings add up to: Cr1 +0.26, Cr2 +1.39, Cr3 +1.60 meV. In such a sum each counts as positive where it favours this order. In the model, parallel spins lie 0.89 meV per spin above this order, with the structure held.", "In the model this order is stable against every small turn, so no spiral, canting or other order lies lower.", "Near its ordering temperature its more weakly coupled spins have lost most of their order, which loosens the ties among the rest. So that temperature is from a second Monte Carlo, on a larger sample that is shaped for the stiffness left there. It is only an estimate, and may be the temperature at which the order spreads across one of that sample's layers. In one direction its order has next to no stiffness, since its layers or chains are hardly coupled or since couplings cancel, and a lone layer or chain of such spins never quite orders. So the Monte Carlo's figure is only an estimate: the temperature at which the order spreads across the finite sample that was simulated, or across one of its layers. Whether and where the real crystal orders would depend on its anisotropy and on quantum fluctuations, which are left out.", "The magnons are from linear spin-wave theory without anisotropy, and a softer mode lies below the long waves, so no speed is given for them.", "The remaining notes are on the crystal's structure and ground state.", "The magnetic order is undecided, since the lowest states are too close to rank with confidence.", "The gap depends on the order: in r²SCAN+U and on the same k-points, another state, with a net moment of 3.0 μB per formula unit, has a gap that is 0.06 eV narrower."]}, "run_times": {"this_property": ["r²SCAN+U single point, 22 runs (spin-polarised): from 15 s (44 atoms, 24 k-points) to 79 s (88 atoms, 12 k-points) on 16 vCPUs (AMD EPYC), summing to 14 min.", "UppASD, classical Heisenberg Monte Carlo temperature scan with the model's ground state and spin waves (6 spins and 48 couplings per cell, supercells of some thousands of spins): 47 s on 16 vCPUs (AMD EPYC).", "UppASD, classical Heisenberg Monte Carlo temperature scan on a larger sample (a supercell of some tens of thousands of spins): 2.8 min on 16 vCPUs (AMD EPYC).", "Together these used 4.7 vCPU-hours."]}}